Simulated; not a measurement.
{"formula": "FeNi7", "space_group": "Fm-3m", "property": "plasma frequency and Fermi velocity", "method": {"name": "r²SCAN", "program": "The DFT code and BoltzTraP2 26.3.1", "known_error": "In our tests on 28 metals, its plasma frequencies missed the measured ones by 13% in the median and were mostly too high, most of all in the magnets Fe and FeSn, at 1.7 and 2.6 times the measured."}, "notes": ["BoltzTraP2 interpolated the bands from 511 irreducible k-points. The sums over the Fermi surface are at 300 K, without spin–orbit coupling. The plasma frequency is Drude's, unscreened. All electrons are taken to have one mean free path λ, which isn't calculated. Correlations that make electrons heavier are left out.", "These are the figures of the magnetic order that is given, and can change much with that order.", "The remaining notes are on the crystal's structure and ground state.", "r²SCAN puts the magnetic metals Cr, Fe and Co too low in energy beside many of their compounds, so one that has been made can seem unstable, most of all where that element is among its competing phases.", "r²SCAN can give a metal moments that are too large, or that the real one lacks, and can choose the wrong order."], "structure": {"cell": {"a": 6.991}, "sites": [["Fe", "4a", 0, 0, 0], ["Ni", "4b", 0.5, 0.5, 0.5], ["Ni", "24d", 0, 0.25, 0.25]], "relaxed_in": "r²SCAN", "starting_structure": "a calculated one from the Alexandria database"}, "values": {"plasma_frequency_eV": 6.57, "rms_fermi_velocity_1e5_m_per_s": 4.53, "resistivity_times_mean_free_path_1e-16_ohm_m2": 6.77, "spin_polarisation_of_current_percent": 55}, "ground_state": {"method": "r²SCAN", "program": "dft", "energy_above_hull_meV_per_atom": 17, "magnetic_order": "ferromagnetic"}, "notes_on_the_results": {"notes": ["The mean plasma frequency is 5.78 eV for the majority spin and 3.13 eV for the minority spin, which add in squares. In these sums the two spins have 0.15 and 0.71 states per eV and atom, with root-mean-square velocities of 9.69 and 2.37 × 10⁵ m/s. With one relaxation time, the current's spin polarisation is 55%, in favour of the majority spin."]}, "run_times": {"this_property": ["r²SCAN single point with band energies, 2 runs (8 atoms, 1,024 k-points, spin-polarised): 19 s (bands at 45 k-points) and 22 s (bands at 84 k-points) on 4 vCPUs (AMD EPYC).", "r²SCAN single point with band energies, 6 runs (8 atoms, 1,024 k-points, spin-polarised): from 12 s (bands at 220 k-points) to 18 s (bands at 320 k-points) on 16 vCPUs (AMD EPYC), summing to 94 s.", "BoltzTraP2, band interpolation and Boltzmann transport, 4 runs (8 atoms, 16 bands): from 36 s (511 irreducible k-points) to 47 s (84 irreducible k-points) on 4 vCPUs (Intel Xeon), summing to 2.7 min.", "Together these used 39 vCPU-minutes."]}}